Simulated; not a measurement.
{"formula": "SrCa3Ge2", "space_group": "Pmc2_1", "property": "large polarons", "method": {"name": "r²SCAN, by Fröhlich's model and Feynman's solution of it, from the band masses, the Born charges and the vibrations at Γ", "program": "dft", "known_error": "In our tests on six simple semiconductors and halides, the electrons' coupling lay within 20% of the value that follows from measurements in five (listed by Devreese, arXiv:cond-mat/0004497) and was half of it in CuCl (whose measured phonon we took from memory), and holes, edges of d or f bands and compounds of Pb, Bi or Po weren't tested."}, "notes": ["Masses are in electron masses, at the polar phonons' energy from each band edge, and α is the Fröhlich coupling. The model leaves out short-range forces, which can trap a carrier whatever its α."], "caution": "Some of these results are doubtful; see the notes after them.", "structure": {"cell": {"a": 4.894, "b": 9.051, "c": 7.909}, "sites": [["Sr", "2a", 0, 0.071, 0], ["Ca", "2a", 0, 0.33, 0.3693], ["Ca", "2b", 0.5, 0.1798, 0.6684], ["Ca", "2b", 0.5, 0.4262, 0.0429], ["Ge", "2a", 0, 0.3563, 0.7557], ["Ge", "2b", 0.5, 0.1489, 0.2795]], "relaxed_in": "r²SCAN", "starting_structure": "a calculated one from the Alexandria database"}, "values": {"electron_frohlich_coupling": 0.568, "electron_polaron_binding_meV": 12, "electron_polaron_mass_m_e": 0.3, "hole_frohlich_coupling": 0.897, "hole_polaron_binding_meV": 19, "hole_polaron_mass_m_e": 0.63, "mean_longitudinal_polar_phonon_meV": 21}, "ground_state": {"method": "r²SCAN", "program": "dft", "energy_above_hull_meV_per_atom": 6, "magnetic_order": "none"}, "notes_on_the_results": {"notes": ["ε∞ is 12.60 and ε₀ is 25.1, and 1/ε∞ − 1/ε₀, as a mean over directions, is 0.0395. The longitudinal polar modes that screen most lie between 15 and 27 meV.", "Electrons, at Γ: the conductivity mass is 0.26, and α uses ⟨√m⟩² = 0.32. Summed over the polar modes, α is 0.57, and with a mean phonon of 21 meV the length √(ħ/2mω) is 23.8 Å. The polaron is bound by 12.0 meV, and its mass is 0.30. With the band's anisotropy, the coupling is taken to add to the polaron's mass as α = 0.73 would in a round band. By direction and band, the masses run from about 0.12 to 0.66 or more, so one mass stands for them only roughly.", "Holes, at Γ: the conductivity mass is 0.46, and α uses ⟨√m⟩² = 0.78. Summed over the polar modes, α is 0.90, and with a mean phonon of 21 meV the length √(ħ/2mω) is 15.3 Å. The polaron is bound by 19.1 meV, and its mass is 0.63. With the band's anisotropy, the coupling is taken to add to the polaron's mass as α = 1.61 would in a round band. By direction and band, the masses run from about 0.14 to 2.8 or more, so one mass stands for them only roughly.", "With so narrow a calculated gap, ε∞ and a light band's mass can be far off, and the polarons' values with them.", "The remaining notes are on the crystal's structure and ground state.", "At its size, the gap in r²SCAN is typically 20 to 40% too narrow, by our tests, and can be under half the real one."]}, "run_times": {"this_property": ["r²SCAN DFPT Γ-point phonons, permittivity and Born charges with their ground state (12 atoms, 108 k-points, further k-points of its own for the field's response): 2.1 min on 16 vCPUs (AMD EPYC).", "r²SCAN single point with band energies (12 atoms, 72 k-points, bands at 56 k-points): 16 s on 16 vCPUs (Intel Xeon).", "Together these used 37 vCPU-minutes."]}}